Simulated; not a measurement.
{"formula": "MgCoAs", "space_group": "Pnma", "property": "relaxed structure and formation energy", "method": {"name": "r²SCAN", "program": "our DFT code", "known_error": "On magnetic metals in our tests, it missed measured formation enthalpies by 0.08 eV per atom and volumes by 2% on average. Its competing phases and elements may have used any of our builds. Put on one zero, their energies agreed within 0.13 meV per atom in nine of ten, but about one magnetic run in fifty ended in another state."}, "notes": ["A learned potential took the relaxation's first steps, and DFT finished it. No distortion of lower symmetry was looked for, except any that an order of spins or orbitals brings, so the crystal may be unstable against one.", "The hull is built from a list of measured and predicted phases of these elements, in the same method. Most of those were relaxed by a learned potential and then loosely by DFT, which in a few left the potential's cell as it was.", "In our tests the cohesive energies of 22 transition metals missed by 0.4 eV per atom on average, and a compound carries its elements' errors in proportion.", "The states at the Fermi level are averaged over about 0.1 eV.", "r²SCAN puts the magnetic metals Cr, Fe and Co too low in energy beside many of their compounds, so one that has been made can seem unstable, most of all where that element is among its competing phases. In our tests, the formation energies of CoSb, Co₂P, Zr₂Co, HfCo₂, FeGe, FeSi and Cr₃Si lay about 0.1 to 0.2 eV per atom above measured ones, but those of Pt's alloys with Cr or Fe (CrPt₃, FePt, FePt₃ and Fe₃Pt) lay about as far below.", "r²SCAN can give a metal moments that are too large, or that the real one lacks, and can choose the wrong order."], "values": {"formation_energy_eV_per_atom": -0.356, "energy_above_hull_meV_per_atom": 131, "cohesive_energy_eV_per_atom": 3.46, "band_gap_eV": 0.0, "states_at_fermi_level_per_eV_per_atom": 0.46, "unenhanced_sommerfeld_coefficient_mJ_per_K2_per_mol_of_atoms": 1.07, "density_g_per_cm3": 5.97, "volume_Å3_per_atom": 14.66, "magnetic_order": "antiferromagnetic", "kind_of_order_is_decided_in_this_method": true, "net_moment_μB_per_formula_unit": 0.0, "dimensions_of_bonding": 3, "is_polar": false, "nearest_neighbours_Å": {"Co–As": 2.36, "Mg–Co": 2.72}, "neighbours": {"Mg": "6 Co at 2.72 to 3.14 Å, 5 As (3 at 2.75 and 2 at 2.77 Å) and 2 Mg at 3.21 Å [1 more As at 3.33 Å]", "Co": "4 As (2 at 2.36, 1 at 2.37 and 1 at 2.41 Å), 6 Mg at 2.72 to 3.14 Å and 2 Co at 2.82 Å [CoAs₄ tetrahedron, angles 101 to 114°]", "As": "4 Co (2 at 2.36, 1 at 2.37 and 1 at 2.41 Å) and 5 Mg (3 at 2.75 and 2 at 2.77 Å)"}, "lowest_mixture_of_other_formulas": [{"formula": "Mg3As2", "space_group": "Ia-3", "share_of_atoms": 0.556, "formation_energy_eV_per_atom": -0.794, "structure_is_from": "the Materials Project"}, {"formula": "Co", "share_of_atoms": 0.278}, {"formula": "CoAs2", "space_group": "P2_1/c", "share_of_atoms": 0.167, "formation_energy_eV_per_atom": -0.277, "structure_is_from": "the Materials Project"}], "energy_above_that_mixture_meV_per_atom": 131}, "structure": {"cell": {"a": 6.461, "b": 3.953, "c": 6.887}, "sites": [["Mg", "4c", 0.0045, 0.25, 0.1832], ["Co", "4c", 0.144, 0.25, 0.5558], ["As", "4c", 0.2829, 0.25, 0.8808]], "relaxed_in": "r²SCAN", "before_relaxation": {"source": "a calculated one from the Alexandria database", "space_group": "Pnma", "cell": {"a": 6.481, "b": 3.988, "c": 6.915}, "sites": [["Mg", "4c", 0.0028, 0.25, 0.1832], ["Co", "4c", 0.1479, 0.25, 0.556], ["As", "4c", 0.2873, 0.25, 0.8797]]}}, "repeats": [{"of": "relaxation and ground state", "report": ["VASP relaxed MgCoAs again in r²SCAN, from our DFT code's structure but with its own starting spins, with VASP's own PAW files and energies of the elements. Our DFT code's values are in brackets.", "It has space group Pnma, with a = 6.446 Å (6.461 Å), b = 3.951 Å (3.953 Å), c = 6.878 Å (6.887 Å), and no atom shifted by more than 0.006 Å within the cell.", "Formation energy: −0.363 eV per atom (−0.356).", "Volume: 14.59 Å³ per atom (14.66).", "Gap: 0.00 eV (0.00).", "Net moment: 0.00 μB per formula unit (0.00).", "Largest site moment: 0.87 μB (0.89).", "Magnetism: antiferromagnetic, with no net moment. Spins are parallel out to 3.95 Å, and opposed in all of the Co–Co pairs at 4.19 Å and in none at 5.05 Å. The spins form (100) layers 1.4 to 1.9 Å apart, two up and two down. The moments within atomic spheres, whose radii are about 0.4 of each atom's shortest bond and so grow with it, are Co ±0.87 μB.", "This is the lowest state found from 15 collinear starts. On the structure relaxed from parallel spins, rougher runs with fewer k-points give the states these energies in meV per Co, by the share of Co–Co pairs that are opposed: this order (none at 2.83 Å, all at 4.17 Å and all at 4.19 Å), −13.6; none at 2.83 Å, half at 4.17 Å and half at 4.19 Å, −2.7; parallel (0.6 μB on Co), 0; half at 2.83 Å, half at 4.17 Å and all at 4.19 Å (0.7 μB on Co), +7.4; all at 2.83 Å, half at 4.17 Å and half at 4.19 Å (0.6 μB on Co), +23. With each relaxed and with the full k-points, this state lies 15.7 meV per Co below parallel spins. The list leaves out further states, from +12.0 up."], "run_times": {"this_calculation": ["The learned potential PET-OMat, finite-difference Hessian to precondition DFT's relaxation, 3 runs (12 atoms): 12 to 13 s each on 4 vCPUs (AMD EPYC), summing to 38 s."]}}], "notes_on_the_results": {"notes": ["Through its 5 As, Mg shares edges with 6 Mg and 6 Co, and corners with 8 Mg (Mg–As–Mg 134 to 140°) and 8 Co. Through its 4 As, Co shares edges with 6 Mg and 2 Co, and corners with 8 Mg and 8 Co (Co–As–Co 114 to 123°).", "The formation energy is relative to hcp Mg, ferromagnetic fcc Co (lower in r²SCAN than its usual form) and black As (not its usual form).", "Another structure of this formula, one from Alexandria in space group P4/nmm, lies 26 meV per atom below the crystal. That structure has a formation energy of −0.382 eV per atom and 15.2 Å³ per atom, and is listed with 6 atoms in its primitive cell. On its own mesh of k-points, that structure's gap is zero in r²SCAN (a full calculation may find another magnetic order, and a gap that differs by about 1 eV)."]}, "run_times": {"relaxation_and_ground_state": ["The learned potential PET-OMat, first guess at the structure, which DFT may not use (12 atoms): 13 s on 4 vCPUs (AMD EPYC).", "Our DFT code, r²SCAN single point, 6 runs (12 atoms): from 14 s (54 k-points, spin-polarised) to 53 s (240 k-points, spin-polarised, light settings) on 4 vCPUs (AMD EPYC), summing to 3.1 min.", "Our DFT code, r²SCAN single point, 15 runs (spin-polarised): from 10 s (12 atoms, 252 k-points, light settings) to 43 s (24 atoms, 135 k-points, light settings) on 16 vCPUs (AMD EPYC), summing to 5.2 min.", "Our DFT code, r²SCAN relaxation, 2 runs (12 atoms, 224 k-points, spin-polarised): 20 s (6 steps) and 36 s (7 steps) on 16 vCPUs (AMD EPYC).", "Our DFT code, r²SCAN single point with band energies (12 atoms, 540 k-points, bands at 361 k-points, spin-polarised): 55 s on 16 vCPUs (AMD EPYC).", "Together these used 2.1 vCPU-hours."]}}